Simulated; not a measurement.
{"formula": "FeTeS", "space_group": "Pmn2_1", "property": "orbital make-up of the electronic states", "method": {"name": "r²SCAN, with Löwdin's projections of the states", "program": "our DFT code", "known_error": "In our tests on 61 crystals, our DFT code and VASP agreed within 0.05 eV on a centre and 1 point on a share nine times in ten, but another choice of orbitals often changes a share by 10 to 60% of itself, and typically moves a centre by 0.1 eV, or by 0.3 for an early metal's d and 0.7 for a metal's p."}, "notes": ["Our DFT code projects the states on free atoms' orbitals, made orthogonal by Löwdin's method, and our own script averages over energy, so counts and shares are approximate.", "A shell's centre is the mean energy of the middle 80% of its filled states, over all its element's atoms, and its marks are the means around their 10% and 90% points. Its count includes its share of the bonds, so a formally empty shell has one too.", "Energies are from the valence-band top, and states are counted down to −12 eV, or −17 for Te 5s, Te 5p and S 3p. A shell may have gaps between its marks, so its centre is a mean and needn't be a level. Weight in a distant band can pull a mark far out, and the centre too.", "The shares of the highest filled and the lowest empty state are means over any states that are degenerate with them. Those within 0.3 eV can differ, since a flatter band nearby can outweigh that state.", "The rest of the states lies in shells that aren't named, such as most elements' outer s, or in no orbital, as between the atoms. Most metals' empty p shells aren't projected on, so their neighbours' counts and shares take in part of that weight.", "These states are calculated without spin–orbit coupling, which would split Te 5p."], "caution": "The crystal's structure or ground state is in some doubt; see the notes after the results.", "structure": {"cell": {"a": 3.662, "b": 5.845, "c": 4.852}, "sites": [["Fe", "2a", 0, 0.228, 0], ["Te", "2a", 0, 0.6281, 0.2032], ["S", "2a", 0, 0.8881, 0.7777]], "relaxed_in": "r²SCAN", "starting_structure": "a calculated one from the Open Quantum Materials Database"}, "values": {"filled_shells": {"Fe 3d": {"electrons_per_atom": 7.0, "centre_eV": -1.41, "lower_mark_eV": -4.0, "upper_mark_eV": -0.5}, "Te 5s": {"electrons_per_atom": 1.8, "centre_eV": -12.1, "lower_mark_eV": -14.6, "upper_mark_eV": -7.9}, "Te 5p": {"electrons_per_atom": 4.0, "centre_eV": -4.17, "lower_mark_eV": -7.8, "upper_mark_eV": -1.5}, "S 3p": {"electrons_per_atom": 4.5, "centre_eV": -4.39, "lower_mark_eV": -6.8, "upper_mark_eV": -2.0}}, "shares_within_0.3_eV_of_the_valence_band_top_percent": {"Fe 3d": 66, "Te 5p": 15, "S 3p": 15, "the rest": 4}, "shares_within_0.3_eV_of_the_conduction_band_bottom_percent": {"Fe 3d": 65, "Te 5p": 15, "S 3p": 9, "Te 5s": 4, "the rest": 7}, "shares_of_the_highest_filled_state_percent": {"Fe 3d": 43, "S 3p": 28, "Te 5p": 24, "the rest": 4}, "shares_of_the_lowest_empty_state_percent": {"Fe 3d": 43, "Te 5p": 36, "S 3p": 9, "Te 5s": 1, "the rest": 10}}, "ground_state": {"method": "r²SCAN", "program": "our DFT code", "energy_above_hull_meV_per_atom": 167, "magnetic_order": "none"}, "notes_on_the_results": {"notes": ["The remaining notes are on the crystal's structure and ground state.", "Without spin–orbit coupling, a narrow gap in r²SCAN of a compound of Sb, Te, Hg or Tl can be too wide as well as too narrow."]}, "run_times": {"this_property": ["Our DFT code, r²SCAN single point with density of states (6 atoms, 240 k-points, 1,800-point k-mesh for the density of states): 18 s on 16 vCPUs (AMD EPYC)."]}}